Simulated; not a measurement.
{"formula": "Ca6ON2F3", "space_group": "C2/m", "property": "refractive index and optical absorption", "method": {"name": "r²SCAN by independent particles, moved to HSE06's gap, without excitons, local fields, phonons or spin–orbit coupling", "program": "dft", "known_error": "We have no test on magnets, and in our tests on 54 other crystals with direct gaps over 1.2 eV, it missed the refractive index measured below the gap by 3% on average."}, "notes": ["In a magnet one shift for all transitions is crude, and those within an ion's own shell, which colour many such crystals, are missing.", "The onsets share the error of HSE06's gap. We have no test on such magnets, and in our tests on 44 magnetic insulators of 3d metals HSE06 missed the measured gap by 0.7 eV on average.", "The remaining notes are on the crystal's structure and ground state.", "r²SCAN can choose the wrong magnetic order, or give one to a crystal that really has none."], "caution": "Some of these results are doubtful; see the notes after them.", "values": {"refractive_index_at_long_wavelengths": 2.14, "electronic_permittivity": 4.6, "refractive_index_at_589_nm": 1.97, "refractive_index_at_589_nm_by_polarisation": {"nearly perpendicular to the ab plane": 1.65, "at 7° from a": 1.98, "at 3° from b": 2.28}, "birefringence_at_long_wavelengths": 0.197, "birefringence_at_589_nm": 0.632, "abbe_number": null, "onset_of_direct_absorption_at_1_per_μm_eV": 1.56, "onset_above_band_gap_eV": 0.28, "onset_of_direct_absorption_at_10_per_μm_eV": 1.62, "direct_absorption_at_589_nm_per_μm": 4.9, "efficiency_of_an_ideal_solar_cell_0.5_μm_thick_by_direct_absorption_percent": 24.0}, "structure": {"cell": {"a": 5.962, "b": 10.833, "c": 6.037, "beta": 105.02}, "sites": [["Ca", "4i", 0.2825, 0, 0.7852], ["Ca", "8j", 0.2236, 0.1674, 0.2253], ["O", "2a", 0, 0, 0], ["N", "4g", 0, 0.334, 0], ["F", "2d", 0, 0.5, 0.5], ["F", "4h", 0, 0.2244, 0.5]], "relaxed_in": "r²SCAN", "starting_structure": "a calculated one from the Alexandria database"}, "ground_state": {"method": "r²SCAN", "program": "dft", "energy_above_hull_meV_per_atom": 77, "magnetic_order": "antiferromagnetic"}, "notes_on_the_results": {"notes": ["Every transition is moved up by 0.39 eV, which makes the least direct gap 1.56 eV, as in HSE06. The band gap in HSE06 is 1.28 eV, and without phonons nothing is absorbed between the two.", "The transition across r²SCAN's least direct gap is weak: its Kane energy 2|p|²/m is 0.49 eV, as a mean over polarisations. No transition at that point up to 3.0 eV higher has a mean Kane energy of 1 eV.", "Some polarisation reaches 1 per μm at 1.56 eV, and at 1.67 eV all of them do, a spread of 0.11 eV. The first polarisation lies at 34° from c and the last at 46° from a, 88° apart.", "Up to 9 eV, the mean ε₂, smoothed by 0.1 eV, has 5 peaks, of which the lowest in energy and the most prominent are 3.4 at 1.7 eV, 1.8 at 3.1 eV, 3.5 at 5.3 eV and 4.3 at 8.7 eV.", "Light of 589 nm lies above the direct gap, so the index there is the real part of a complex one, which we haven't tested and which can change fast with the wavelength. The mean index rises by 0.2443 from 656 to 486 nm, for an Abbe number of 4.0, which doesn't count, since the crystal absorbs at or near those wavelengths.", "The mean indices, the absorption, its onsets and the efficiency are from n and k averaged over the three principal polarisations, whose permittivities are the eigenvalues of the complex tensor. The electronic permittivity is the mean of those eigenvalues in the static limit, and so needn't be the mean index squared. At 589 nm the three polarisations have indices of 1.65, 1.97 and 2.28, and coefficients 4πk/λ of 7.5, 5.0 and 2.3 per μm. The onsets that are given for single polarisations are for linear ones, which needn't be these. Where the polarisations differ much, a real film or powder can be far from their mean, depending on its grains' size and orientation.", "Sunlight (AM1.5G) offers 36.3 mA/cm² above the band gap of 1.28 eV, of which a film 500 nm thick on a mirror, with no reflection at its front, absorbs 26.7 by direct transitions. With only the radiative loss of a perfect absorber with that gap, a film's efficiency would be 24.0%.", "The remaining notes are on the crystal's structure and ground state.", "Each spin is spread over several atoms or lies between them. The spin density's absolute value adds up to 0.91 μB per formula unit, and the moments within atomic spheres, without their signs, to 0.16. The state that counts as parallel spins has a net moment of 1.00 μB per formula unit."]}, "run_times": {"this_property": ["HSE06 single point with band energies (24 atoms, 18 k-points, bands at 8 k-points, spin-polarised): 85 s on 16 vCPUs (Intel Xeon).", "r²SCAN single point with independent-particle optics (24 atoms, 120 k-points, 138 empty bands, k·p interpolation between the k-points, spin-polarised): 81 min on 16 vCPUs (Intel Xeon).", "r²SCAN single point with independent-particle optics (24 atoms, 120 k-points, 1 k-point for the optics, 92 empty bands, spin-polarised): 8.4 min on 4 vCPUs (Intel Xeon).", "Together these used 23 vCPU-hours."]}}